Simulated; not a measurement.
{"formula": "Y8SbP3Te4", "space_group": "R-3m", "property": "Bader charges", "method": {"name": "r²SCAN+rVV10, with Bader's analysis of the density", "program": "our DFT code", "known_error": "In our tests on over 100 crystals, our DFT code's and VASP's mean charges of an element differed by 0.01 e in the median, and by about 0.3 e at most, in perchlorates, where our DFT code's match a calculation with all the electrons."}, "notes": ["Sites are numbered by element in the order of the structure's list, and are given only where an element's atoms differ by 0.05 e or more.", "A Bader charge is not an oxidation state: in a salt it's usually smaller, and in an alloy it also counts how the atoms share the space.", "Our own script averages the atoms' charges, and gives any maximum of the density on a bond between two like atoms of a non-metal or metalloid to those atoms.", "Electrons between the atoms, as in an electride, count as an atom's unless the density has a maximum there.", "The values leave out spin–orbit coupling."], "values": {"mean_charges_e": {"Y": 1.73, "Sb": -1.85, "P": -2.1, "Te": -1.43}, "charges_of_unlike_sites_e": {"Te1": -1.49, "Te2": -1.41}, "mean_basin_volumes_Å3": {"Y": 16.3, "Sb": 38.9, "P": 32.3, "Te": 40.1}}, "structure": {"cell": {"a": 8.361, "c": 21.121}, "sites": [["Y", "6c", 0, 0, 0.2633], ["Y", "18h", 0.1585, 0.8415, 0.594], ["Sb", "3a", 0, 0, 0], ["P", "9e", 0.5, 0, 0], ["Te", "3b", 0, 0, 0.5], ["Te", "9d", 0.5, 0, 0.5]], "relaxed_in": "r²SCAN+rVV10", "starting_structure": "a calculated one from the Alexandria database"}, "ground_state": {"method": "r²SCAN+rVV10", "program": "our DFT code", "energy_above_hull_meV_per_atom": 29, "magnetic_order": "none"}, "run_times": {"this_property": ["Our DFT code, r²SCAN+rVV10 single point with Bader charges (16 atoms, 8×8×8 k-mesh): 23 s on 16 vCPUs (AMD EPYC)."]}}